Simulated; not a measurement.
{"material": "amorphous SiO₂/largely crystalline HfO₂ with an oxide layer of 50% Lu and 50% Ti", "family": "dipole layers between amorphous silica and largely crystalline hafnia", "design": {"dopant": "Lu", "codopant": "Ti", "share": 50}, "added_cations_1e14_per_cm2": {"Lu": 3.63, "Ti": 3.63}, "method": "Learned potentials made this structure. NEP89 quenched the two films, and PET-MAD relaxed them, and then, with every mass set to 25 u, melted the middle of the stack at 5000 K, held it at 3200 K for 4.5 ps, cooled it to 1400 K in 9 ps and then to 100 K, and relaxed it. r²SCAN at 500 eV (PAW, Γ point, dipole correction) then relaxed it for up to 12 steps, towards 0.12 eV/Å. Atoms tagged 0 stayed where the potentials put them, and those tagged 2 moved as one body. The undoped stacks' and crystalline oxides' values were calculated beforehand in the DFT code, with the same PAW files. A threshold shift is the vacuum step of a blank, which is the same stack with a layer of HfO₂, less this stack's.", "check_against_measurements": "This method missed its check: for six elements, differences between mean shifts were 0.32 V off, where 0.25 was allowed and predicting no change gives 0.44. That supports a large change's direction, and not its size. The other quantities are unchecked. No measured shift was compared for Lu. Measured with Ti alone, in other stacks: about +0.25 V for 1 nm of its oxide (Maeng et al., Applied Physics Letters 96, 082905, 2010).", "limits": "There is no silicon channel, gate metal or fixed charge, and the layer was put at the interface by hand. The potentials have no explicit long-range electrostatics. PET-MAD's energies favour large dipoles more than r²SCAN's do, so it probably exaggerates differences between layers. The slab's free faces can set its gap. The melt's height is fixed by an assumed volume for each oxide, which the added thickness mostly repeats.", "note": "This is one small glass. Its step scatters from glass to glass by 0.6 to 1.2 V, depending on the layer, so only the mean of many is a prediction. A state's shares are as the DFT code divides it among the atoms, and another division would give other shares.", "zero_of_the_shifts": "The blank only adds HfO₂ to HfO₂, which should shift nothing, yet its vacuum step lies 0.26 ± 0.05 V from that of the stack with no layer, for an unknown cause. So the zero of these shifts is unsure by about that much, and those from the blank were mostly more negative than the measured ones. This layer's mean shift is negative from the blank and positive from the stack with no layer, so the calculation doesn't show which way it moves a threshold.", "threshold_shift_of_all_cells_V": {"mean": -0.128, "standard_error": 0.069, "cells": 127, "mean_from_the_stack_with_no_layer": 0.135}, "r2SCAN": {"vacuum_step_hafnia_less_silica_eV": -1.419, "slab_gap_eV": 3.499, "highest_filled_state_shares": {"O": 0.95, "Si": 0.0, "Hf": 0.05, "Ti": 0.0, "Lu": 0.0}, "lowest_empty_state_shares": {"O": 0.24, "Si": 0.0, "Hf": 0.09, "Ti": 0.66, "Lu": 0.0}, "threshold_shift_V": -0.372, "largest_force_left_eV_per_angstrom": 0.078, "dopants": {"Lu": {"effective_coordination_number": 5.59, "oxygen_bond_angstrom": 2.22, "share_of_its_oxygens_on_Si": 0.43, "share_of_its_oxygens_on_Hf": 0.67}, "Ti": {"effective_coordination_number": 3.72, "oxygen_bond_angstrom": 1.813, "share_of_its_oxygens_on_Si": 0.38, "share_of_its_oxygens_on_Hf": 0.44}}, "Si_O_Si_bridges": 41, "oxygens_on_one_Si": 14, "O_O_bonds": 0}, "structure_from_the_learned_potentials": {"cell_angstrom": [10.5, 10.5, 29.0], "elements": "O O Si O Si O Si O O O O Si O Si O O Si O O O O O O Si O O O O Si O O O Si Si Si O O Si O O Si O Si O O Si Si O O Si O Si Si O Si Si O O O O O O O O O O O Si O O Si Si Hf O O Hf O Hf Hf O O O O O O Hf O Hf O O O O O Hf Hf O Hf Hf O O Hf Hf O O Hf Hf Hf O O Hf O Hf O O O O O O Hf Hf O O O Hf O Hf O O O O O O O O O O O O Hf O O O Hf Hf O Ti O Lu O O O O O O O Lu O O O Ti Ti Lu Ti Lu O O", "tags": "1110001100010010101011111100111101111010010011000101000010111001101101012222221122122222112122221221112112112121112222121212112111211111211211211111111111111111111111", "positions_angstrom": [[7.299, 3.036, 10.457], [0.788, 4.619, 10.282], [8.874, 8.055, 13.351], [10.055, 2.446, 8.953], [4.059, 4.326, 6.003], [10.076, 6.903, 7.794], [1.694, 5.96, 10.527], [9.586, 3.254, 11.528], [9.13, 8.247, 5.916], [6.52, 6.773, 7.757], [8.006, 0.011, 5.848], [5.011, 9.435, 10.654], [5.602, 4.932, 5.937], [1.937, 6.441, 5.695], [1.142, 7.295, 9.758], [5.473, 0.71, 6.585], [7.902, 5.31, 13.942], [7.048, 4.171, 7.989], [10.07, 1.258, 18.035], [9.766, 10.467, 7.701], [8.87, 0.266, 10.116], [5.367, 8.199, 9.639], [4.123, 0.217, 10.096], [3.988, 1.587, 9.225], [5.464, 2.132, 8.858], [3.559, 0.488, 15.292], [3.003, 5.303, 5.157], [2.064, 6.485, 7.32], [4.685, 1.234, 14.282], [7.527, 4.393, 12.687], [3.076, 5.655, 9.788], [7.727, 7.017, 16.702], [3.913, 1.186, 6.429], [8.023, 9.549, 10.765], [6.36, 3.435, 9.241], [6.486, 9.996, 11.082], [1.509, 0.65, 13.603], [9.46, 9.825, 6.211], [5.286, 4.582, 9.647], [7.665, 1.368, 8.042], [1.809, 9.397, 5.952], [8.008, 8.144, 9.872], [6.841, 5.403, 6.934], [6.835, 9.361, 7.961], [8.707, 9.114, 12.155], [0.196, 3.076, 10.384], [6.793, 7.977, 8.816], [0.389, 10.054, 5.427], [3.007, 0.001, 5.72], [2.132, 10.281, 14.784], [3.948, 2.685, 5.71], [3.771, 4.414, 9.109], [1.074, 7.456, 8.155], [0.328, 6.162, 5.39], [9.141, 1.09, 8.717], [9.542, 6.713, 6.268], [1.24, 1.967, 10.947], [3.537, 4.511, 7.483], [7.81, 1.76, 12.794], [2.357, 3.417, 13.151], [7.704, 6.907, 13.552], [3.166, 1.264, 7.875], [1.465, 8.93, 7.515], [9.464, 5.099, 14.405], [2.131, 6.456, 12.017], [2.218, 7.992, 5.19], [4.074, 1.241, 12.792], [8.035, 3.043, 11.906], [8.254, 5.712, 6.154], [3.28, 2.97, 9.766], [6.946, 0.243, 7.091], [0.132, 6.243, 14.483], [9.644, 8.733, 23.406], [2.64, 2.236, 21.837], [7.889, 4.64, 23.833], [7.892, 0.826, 22.318], [9.638, 2.238, 21.834], [4.391, 0.826, 22.321], [6.082, 3.361, 16.218], [7.746, 1.137, 19.911], [2.64, 7.484, 21.821], [0.892, 9.878, 23.838], [5.827, 9.347, 18.273], [7.895, 9.882, 23.839], [9.642, 4.956, 22.018], [6.142, 8.734, 23.41], [6.14, 10.21, 22.028], [0.893, 6.071, 22.301], [5.781, 1.356, 17.786], [6.164, 3.93, 18.181], [4.388, 9.881, 23.843], [0.905, 8.929, 20.126], [9.647, 7.484, 21.818], [2.642, 3.489, 23.419], [6.141, 3.492, 23.414], [7.89, 2.196, 23.79], [2.678, 2.414, 19.663], [9.64, 3.49, 23.416], [9.643, 10.21, 22.022], [6.023, 0.53, 14.731], [4.291, 5.113, 18.509], [7.706, 5.614, 18.413], [4.393, 2.194, 23.794], [2.729, 1.048, 18.128], [4.264, 10.188, 17.375], [0.892, 0.825, 22.316], [9.66, 2.329, 19.739], [0.926, 6.288, 20.137], [0.892, 7.435, 23.776], [9.785, 7.66, 19.727], [0.892, 4.634, 23.834], [0.878, 4.921, 18.34], [4.7, 2.798, 14.848], [4.053, 6.321, 20.126], [6.142, 4.957, 22.013], [7.894, 7.442, 23.772], [6.137, 2.236, 21.834], [2.644, 4.954, 22.02], [2.509, 7.575, 19.771], [7.892, 6.074, 22.299], [4.506, 4.992, 16.334], [4.393, 4.638, 23.835], [8.04, 6.385, 20.157], [2.641, 8.732, 23.409], [0.965, 1.056, 20.171], [1.123, 10.296, 18.516], [0.887, 2.191, 23.791], [2.894, 9.067, 18.443], [8.471, 8.948, 18.862], [4.401, 1.101, 20.176], [6.144, 7.487, 21.82], [1.681, 5.873, 14.76], [2.663, 3.846, 18.168], [10.443, 7.24, 15.741], [9.698, 6.231, 18.22], [8.612, 3.751, 18.92], [4.395, 7.441, 23.772], [0.252, 8.544, 17.827], [5.904, 2.306, 19.653], [2.642, 10.209, 22.025], [5.815, 6.395, 18.1], [4.392, 3.623, 19.95], [4.392, 6.073, 22.299], [9.053, 8.432, 16.672], [4.315, 6.576, 13.915], [2.3, 1.853, 12.448], [0.162, 3.923, 16.793], [8.124, 0.673, 14.525], [10.268, 7.227, 13.204], [4.179, 8.474, 16.279], [4.146, 8.749, 11.857], [6.838, 4.978, 15.152], [8.802, 9.027, 14.651], [2.412, 6.385, 17.99], [1.442, 9.978, 16.208], [5.645, 6.909, 16.032], [7.856, 2.556, 16.01], [8.033, 10.262, 16.712], [10.057, 1.484, 15.176], [7.301, 10.311, 18.362], [9.67, 2.421, 16.527], [1.996, 7.827, 16.382], [3.23, 7.621, 12.939], [3.4, 4.676, 14.471], [2.366, 8.738, 14.203], [0.794, 3.538, 19.798]]}, "structure_after_r2SCAN": {"cell_angstrom": [10.5, 10.5, 29.0], "elements": "O O Si O Si O Si O O O O Si O Si O O Si O O O O O O Si O O O O Si O O O Si Si Si O O Si O O Si O Si O O Si Si O O Si O Si Si O Si Si O O O O O O O O O O O Si O O Si Si Hf O O Hf O Hf Hf O O O O O O Hf O Hf O O O O O Hf Hf O Hf Hf O O Hf Hf O O Hf Hf Hf O O Hf O Hf O O O O O O Hf Hf O O O Hf O Hf O O O O O O O O O O O O Hf O O O Hf Hf O Ti O Lu O O O O O O O Lu O O O Ti Ti Lu Ti Lu O O", "tags": "1110001100010010101011111100111101111010010011000101000010111001101101012222221122122222112122221221112112112121112222121212112111211111211211211111111111111111111111", "positions_angstrom": [[7.258, 3.073, 10.477], [0.742, 4.671, 10.232], [8.716, 8.099, 13.386], [10.055, 2.446, 8.953], [4.059, 4.326, 6.003], [10.076, 6.903, 7.794], [1.666, 5.986, 10.529], [9.527, 3.387, 11.512], [9.13, 8.247, 5.916], [6.52, 6.773, 7.757], [8.006, 0.011, 5.848], [4.985, 9.426, 10.639], [5.602, 4.932, 5.937], [1.937, 6.441, 5.695], [1.154, 7.331, 9.756], [5.473, 0.71, 6.585], [7.671, 5.369, 14.01], [7.048, 4.171, 7.989], [9.684, 1.444, 18.058], [9.766, 10.467, 7.701], [8.861, 0.27, 10.115], [5.357, 8.192, 9.632], [4.106, 0.198, 10.07], [3.976, 1.59, 9.234], [5.451, 2.141, 8.87], [3.392, 0.616, 15.251], [3.003, 5.303, 5.157], [2.064, 6.485, 7.32], [4.515, 1.356, 14.224], [7.414, 4.447, 12.719], [3.056, 5.644, 9.829], [7.369, 7.149, 16.681], [3.913, 1.186, 6.429], [7.992, 9.566, 10.759], [6.338, 3.452, 9.243], [6.451, 10.01, 11.061], [1.272, 0.725, 13.612], [9.46, 9.825, 6.211], [5.265, 4.599, 9.638], [7.665, 1.368, 8.042], [1.809, 9.397, 5.952], [8.001, 8.156, 9.873], [6.841, 5.403, 6.934], [6.835, 9.361, 7.961], [8.634, 9.129, 12.164], [0.128, 3.146, 10.369], [6.793, 7.977, 8.816], [0.389, 10.054, 5.427], [3.007, 0.001, 5.72], [1.972, 10.382, 14.76], [3.948, 2.685, 5.71], [3.751, 4.417, 9.111], [1.074, 7.456, 8.155], [0.328, 6.162, 5.39], [9.141, 1.09, 8.717], [9.542, 6.713, 6.268], [1.161, 2.034, 10.93], [3.537, 4.511, 7.483], [7.827, 1.83, 12.802], [2.074, 3.509, 13.23], [7.528, 6.97, 13.581], [3.166, 1.264, 7.875], [1.465, 8.93, 7.515], [9.228, 5.154, 14.515], [2.054, 6.492, 12.037], [2.218, 7.992, 5.19], [3.855, 1.365, 12.754], [7.988, 3.129, 11.926], [8.254, 5.712, 6.154], [3.26, 2.973, 9.763], [6.946, 0.243, 7.091], [-0.082, 6.276, 14.564], [9.232, 8.948, 23.433], [2.229, 2.45, 21.864], [7.478, 4.854, 23.86], [7.481, 1.04, 22.344], [9.227, 2.453, 21.861], [3.98, 1.04, 22.348], [5.756, 3.419, 16.361], [7.37, 1.444, 19.856], [2.229, 7.698, 21.848], [0.481, 10.092, 23.865], [5.47, 9.86, 18.442], [7.484, 10.097, 23.866], [9.231, 5.171, 22.045], [5.731, 8.949, 23.437], [5.729, 10.425, 22.055], [0.482, 6.286, 22.328], [5.169, 1.793, 17.628], [5.947, 4.139, 18.342], [3.977, 10.096, 23.87], [0.521, 9.134, 20.148], [9.236, 7.699, 21.845], [2.231, 3.704, 23.446], [5.73, 3.707, 23.441], [7.478, 2.411, 23.817], [2.274, 2.64, 19.696], [9.229, 3.705, 23.443], [9.232, 10.425, 22.049], [5.85, 0.595, 14.544], [3.951, 5.302, 18.575], [7.363, 5.82, 18.406], [3.982, 2.409, 23.821], [2.318, 1.294, 18.143], [3.867, 10.424, 17.396], [0.481, 1.039, 22.343], [9.319, 2.547, 19.743], [0.525, 6.492, 20.171], [0.48, 7.65, 23.803], [9.431, 7.854, 19.781], [0.481, 4.848, 23.861], [0.45, 5.109, 18.373], [4.539, 2.904, 14.807], [3.679, 6.53, 20.164], [5.731, 5.172, 22.04], [7.483, 7.656, 23.799], [5.726, 2.451, 21.861], [2.232, 5.169, 22.047], [2.139, 7.778, 19.793], [7.481, 6.289, 22.326], [4.21, 5.037, 16.415], [3.982, 4.853, 23.862], [7.688, 6.529, 20.18], [2.23, 8.947, 23.436], [0.551, 1.268, 20.198], [0.772, 10.502, 18.543], [0.476, 2.406, 23.818], [2.563, 9.3, 18.529], [8.099, 9.11, 18.938], [3.966, 1.285, 20.196], [5.732, 7.702, 21.847], [1.481, 5.968, 14.82], [2.277, 4.102, 18.272], [10.204, 7.296, 15.804], [9.324, 6.563, 18.186], [8.565, 4.046, 18.718], [3.984, 7.655, 23.799], [-0.074, 8.806, 17.8], [5.461, 2.453, 19.658], [2.23, 10.423, 22.052], [5.458, 6.593, 18.119], [4.026, 3.812, 19.995], [3.981, 6.288, 22.326], [8.772, 8.488, 16.677], [4.128, 6.677, 13.993], [2.084, 1.95, 12.497], [-0.021, 4.126, 16.743], [7.952, 0.779, 14.578], [10.099, 7.248, 13.272], [3.93, 8.635, 16.393], [4.109, 8.761, 11.86], [6.568, 5.061, 15.178], [8.626, 9.102, 14.67], [2.032, 6.594, 18.042], [1.33, 10.121, 16.215], [5.324, 7.003, 16.019], [7.554, 2.64, 16.086], [7.709, 10.316, 16.714], [9.837, 1.659, 15.266], [7.104, 10.501, 18.396], [9.393, 2.669, 16.548], [1.74, 7.968, 16.396], [3.103, 7.712, 12.945], [3.184, 4.756, 14.49], [2.221, 8.841, 14.187], [0.438, 3.749, 19.87]]}, "run_times": ["melt and quench of 2 cells with the learned potential PET-MAD, 64 runs (166 atoms): 2,174 to 5,168 s each on 4 vCPUs (AMD EPYC, Intel Xeon).", "r²SCAN relaxation, 128 runs (166 atoms): 127 to 1,199 s each on 16 vCPUs (AMD EPYC, Intel Xeon).", "HSE06 single point, 3 runs (166 atoms): 508 to 997 s each on 16 vCPUs (AMD EPYC, Intel Xeon)."]}